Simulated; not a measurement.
{"formula": "K2AgInF6", "space_group": "R-3", "property": "effective masses", "method": {"name": "r²SCAN without spin–orbit coupling or phonons, as the bare bands' conductivity masses, averaged over each edge's carriers at 300 K", "program": "The DFT code and BoltzTraP2 26.3.1", "known_error": "We have no test on bands as narrow as its holes', whose masses depend strongly on the functional, and whose real carriers often hop as small polarons, while in our tests the electrons' masses of 12 semiconductors were 8% off HSE06's."}, "notes": ["A carrier's mass is the harmonic mean over directions.", "The distance to the next band is the least at one k-point, among the states within 0.1 eV of the edge.", "Spin–orbit coupling on its heavy atoms can change the masses markedly.", "Coordinates of k are in the reciprocal axes of the conventional cell.", "The remaining notes are on the crystal's structure and ground state.", "r²SCAN puts Cu's and Ag's filled d levels too high, so such a compound's gap is typically 1 to 2 eV too narrow, and can close."], "values": {"electron_mass_mₑ": 0.53, "electron_masses_by_direction_mₑ": {"in the ab plane": 0.52, "along c": 0.53}, "electron_density_of_states_mass_mₑ": 0.52, "effective_density_of_conduction_states_at_300_K_per_cm3": 9.5e+18, "conduction_bottom_at": "Γ", "distance_to_the_next_conduction_band_eV": 4.22, "hole_mass_mₑ": 3.9, "hole_masses_by_direction_mₑ": {"in the ab plane": 3.8, "along c": 4.1}, "hole_density_of_states_mass_mₑ": 15, "effective_density_of_valence_states_at_300_K_per_cm3": 1.4e+21, "valence_top_at": "zone-boundary point k = (0, 0.5, 1)", "distance_to_the_next_valence_band_eV": 0.0}, "structure": {"cell": {"a": 6.299, "c": 14.547}, "sites": [["K", "6c", 0, 0, 0.2542], ["Ag", "3a", 0, 0, 0], ["In", "3b", 0, 0, 0.5], ["F", "18f", 0.0362, 0.4354, 0.2487]], "relaxed_in": "r²SCAN", "starting_structure": "a calculated one from the Open Quantum Materials Database"}, "ground_state": {"method": "r²SCAN", "program": "dft", "energy_above_hull_meV_per_atom": 14, "magnetic_order": "none"}, "notes_on_the_results": {"notes": ["The valence band comes within 0.02 eV of its top at Γ too."]}, "run_times": {"this_property": ["r²SCAN single point with band energies, 2 runs (10 atoms, 4×4×4 k-mesh): 12 s (bands at 1 k-point) and 15 s (bands at 60 k-points) on 4 vCPUs (Intel Xeon).", "r²SCAN single point with band energies, 4 runs (10 atoms, 4×4×4 k-mesh): from 5 s (bands at 156 k-points) to 13 s (bands at 294 k-points) on 16 vCPUs, summing to 33 s.", "BoltzTraP2, band interpolation and Boltzmann transport (10 atoms, 3 bands, 478 irreducible k-points): 6 s on 4 vCPUs (Intel Xeon).", "Together these used 11 vCPU-minutes."]}}